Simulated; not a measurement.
{"formula": "SnSe2", "space_group": "P-3m1", "property": "relaxed structure and ground state", "method": {"name": "AM05", "program": "VASP 6.6.1", "in_general": "The crystal is relaxed with density functional theory in VASP, a plane-wave PAW code, using AM05, a GGA functional, with spin. DFT starts from a learned potential's guess (PET-MAD or PET-OMat) where that lies near the starting structure, and from the starting structure too where the guess goes far. A few collinear magnetic orders are tried wherever a moment survives, and the relaxation keeps the starting symmetry unless such an order lowers it. All this is at 0 K, for perfectly ordered crystals, without zero-point energy, spin–orbit coupling, a Hubbard U or long-range dispersion forces. VASP gives the energies, forces and stresses, and our own optimiser moves the atoms and the cell, with the stress corrected for the finite cutoff."}, "caution": "Some of these results are doubtful; see the notes after them.", "values": {"volume_Å3_per_atom": 48.01, "density_g_per_cm3": 3.19, "formation_energy_eV_per_atom": -0.366, "band_gap_eV": 0.79, "least_direct_gap_eV": 1.14, "magnetic_order": "none"}, "structure": {"cell": {"a": 3.812, "c": 11.443}, "sites": [["Sn", "1a", 0, 0, 0], ["Se", "2d", "1/3", "2/3", 0.1383]], "relaxed_in": "AM05", "starting_structure": "a measured one from the Crystallography Open Database", "before_relaxation": {"space_group": "P-3m1", "cell": {"a": 3.811, "c": 6.136}, "sites": [["Sn", "1a", 0, 0, 0], ["Se", "2d", "1/3", "2/3", 0.249]]}}, "measured": ["The calculation began from the structure of COD 1548807 (Liu and Chang, Journal of Alloys and Compounds, 1992, doi:10.1016/0925-8388(92)90566-r)."], "notes_on_the_results": {"notes": ["Relaxed SnSe₂: space group P-3m1, 3 atoms in the primitive cell, 48.01 Å³ per atom, 3.19 g/cm³", "Neighbours: Sn has 6 Se at 2.71 Å [SnSe₆ octahedron]. Se has 3 Sn at 2.71 Å. The shortest Sn–Sn distance is 3.81 Å.", "The strongest bonds, judged by their lengths, form layers.", "DFT ends in this structure from a learned potential's guess, which lay near the starting structure.", "Formation energy: −0.366 eV per atom, from grey Sn (space group Fd-3m) and trigonal Se (space group P3_121).", "Magnetism: no moments survive from a start with parallel spins.", "Band gap (AM05): 0.79 eV, indirect, from a point near k = (0.12, 0, 0) to L. The least direct gap is 1.14 eV, at L. Here k is in the reciprocal axes of the conventional cell."], "on_the_method": {"caveats": ["Its layers, chains or molecules are all but unbound in this functional, so its volume probably depends on where the relaxation stopped."]}}, "run_times": {"this_calculation": ["VASP, AM05 single point (3 atoms, 75 k-points, spin-polarised, light settings): 20 s on 16 vCPUs (AMD EPYC).", "The learned potential PET-OMat, finite-difference Hessian to precondition DFT's relaxation, 4 runs (3 atoms): 8 to 10 s each on 4 vCPUs, summing to 37 s.", "VASP, AM05 relaxation, 4 runs (3 atoms): from 94 s (72 k-points, 10 steps) to 6.8 min (144 k-points, 15 steps) on 16 vCPUs, summing to 14 min.", "VASP, AM05 relaxation, with its SCF unconverged (3 atoms, 72 k-points): 2.5 min on 16 vCPUs (Intel Xeon).", "VASP, check of an input that wasn't run, unfinished: 1 s on 16 vCPUs (Intel Xeon).", "VASP, AM05 single point with band energies (3 atoms, 144 k-points, bands at 184 k-points): 41 s on 16 vCPUs (AMD EPYC).", "Together these used 4.8 vCPU-hours."]}}